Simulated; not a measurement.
{"formula": "Ho2O2(CN2)", "space_group": "P-3m1", "property": "Seebeck coefficient against doping and temperature", "of": {"carriers": "holes"}, "method": {"name": "Boltzmann equation at a constant relaxation time, on HSE06's bands without spin–orbit coupling, as our own script fitted them to its levels and r²SCAN's", "program": "Our DFT code and BoltzTraP2 26.3.1", "known_error": "In our only tests with gaps over 1 eV in r²SCAN, on three oxides and TiCoSb, whose gaps reach 2.2 eV, it fell short of all 14 measured coefficients, typically by a third. Those tests were with spin–orbit coupling. Our checks add no k-points between the lines that a note describes, so a value can occasionally be off by several times what they show, above all where many bands cross near an edge, as in a supercell."}, "notes": ["Each mass is that of one parabolic band with as many holes and the same conductivity or Seebeck coefficient.", "The values without an axis are for grains of all orientations side by side.", "While one sign of carrier conducts, the coefficient depends on how the relaxation time changes with energy, and not on its length. The second set of values has scattering in proportion to the density of states, which in doped crystals missed measurements by more, nearly always falling short, and sometimes had the wrong sign.", "Doping only moves the Fermi level in the static crystal's bands, which is crude at 10²¹ per cm³. Phonon drag and polarons are left out, and whether the crystal can be so doped or so heated isn't calculated.", "The remaining notes are on the crystal's structure and ground state.", "Ho is calculated as trivalent, with its 4f electrons held in the core, so their moment and levels are left out. Its PAW file is pslibrary's, regenerated with an added f projector that was set by agreement with VASP.", "The gap in r²SCAN is usually too narrow, but the 4f levels that are left out, above all Pr's and Tb's, can really lie inside a wide gap, and make the real one narrower still."], "caution": "Some of these results are doubtful; see the notes after them.", "structure": {"cell": {"a": 3.679, "c": 8.131}, "sites": [["Ho", "2d", "1/3", "2/3", 0.3233], ["C", "1a", 0, 0, 0], ["O", "2d", "1/3", "2/3", 0.6026], ["N", "2c", 0, 0, 0.1509]], "relaxed_in": "r²SCAN", "starting_structure": "a calculated one from the Materials Project"}, "values": {"net_doping_per_cm3": [1e+18, 1e+19, 1e+20, 1e+21], "seebeck_coefficient_microvolt_per_K": {"300 K": [720, 521, 323, 130], "600 K": [784, 586, 388, 192], "900 K": [824, 626, 428, 231]}, "seebeck_coefficient_with_scattering_by_density_of_states_microvolt_per_K": {"300 K": [708, 510, 312, 119], "600 K": [766, 568, 370, 172], "900 K": [798, 600, 402, 203]}, "seebeck_coefficient_by_axis_microvolt_per_K": {"a": {"300 K": [719, 521, 322, 126], "600 K": [775, 577, 378, 180], "900 K": [808, 609, 411, 212]}, "c": {"300 K": [722, 524, 326, 144], "600 K": [815, 617, 419, 228], "900 K": [869, 671, 472, 277]}}, "conductivity_over_relaxation_time_1e18_per_ohm_m_s": {"300 K": [0.01, 0.1, 1.0, 11], "600 K": [0.01, 0.1, 1.0, 10], "900 K": [0.01, 0.1, 1.0, 9.9]}, "conductivity_over_relaxation_time_by_axis_1e18_per_ohm_m_s": {"a": {"300 K": [0.013, 0.13, 1.3, 13], "600 K": [0.012, 0.12, 1.2, 12], "900 K": [0.011, 0.11, 1.1, 11]}, "c": {"300 K": [0.0062, 0.062, 0.62, 6.3], "600 K": [0.0071, 0.071, 0.71, 7.5], "900 K": [0.0082, 0.082, 0.82, 8.6]}}, "fermi_level_below_the_valence_band_top_eV": {"300 K": [-0.16, -0.1, -0.04, 0.05], "600 K": [-0.36, -0.24, -0.12, 0.02], "900 K": [-0.58, -0.4, -0.22, -0.02]}, "conductivity_mass_in_electron_masses": {"300 K": [2.7, 2.7, 2.7, 2.7], "600 K": [2.7, 2.7, 2.7, 2.7], "900 K": [2.8, 2.8, 2.8, 2.8]}, "seebeck_mass_in_electron_masses": {"300 K": [5.8, 5.8, 5.7, 5.0], "600 K": [4.8, 4.8, 4.7, 4.5], "900 K": [4.3, 4.3, 4.3, 4.2]}, "highest_power_factor_over_relaxation_time_1e10_W_per_m_K2_s": {"300 K": 19, "600 K": 38, "900 K": 53}, "doping_at_that_power_factor_per_cm3": {"300 K": 7e+20, "600 K": 1e+21, "900 K": 1e+21}, "seebeck_coefficient_at_that_power_factor_microvolt_per_K": {"300 K": 163, "600 K": 192, "900 K": 231}, "gap_of_these_bands_eV": 5.21}, "ground_state": {"method": "r²SCAN", "program": "our DFT code", "energy_above_hull_meV_per_atom": 0, "magnetic_order_without_4f_moments": "none"}, "notes_on_the_results": {"notes": ["The bands are r²SCAN's, corrected by a fit to HSE06's own levels at 60 k-points. Near the edges the fit misses a point that is left out of it by about 2 meV, on average.", "The bands have a gap of 5.21 eV, against a gap of 4.37 eV in r²SCAN. The 4f electrons of Ho are held in the core. That leaves out their moments, which would scatter the carriers, and their levels, which may lie in the gap and trap them.", "Within 0.3 eV of their top, the valence bands have maxima at Γ (one valley, shared by 2 bands).", "These bands leave out spin–orbit coupling, which our DFT code can't give with the PAW files that we made to hold 4f in the core. It would change the coefficient wherever it splits or moves a band's edge, and may well split the holes', which several bands share. In VASP's r²SCAN, the bands have a gap of 4.36 eV with it, and a gap of 4.39 eV without.", "The sums count the calculated bands' states within 1.2 eV of the band edges, with BoltzTraP2's limit on the Fermi function's argument (fd._FD_XMAX) set to 60. For the second set, our script finds the mean squared velocity at each energy in bins of 0.005 meV, on up to eight randomly shifted k-meshes.", "BoltzTraP2 interpolated the bands from 488 k-points that symmetry leaves distinct, and misses further points near the edges by about 2 meV. The crystal's lattice planes lie up to 8.1 Å apart, so each k-point near a band edge was put on a line of 20 across the zone, at right angles to those planes. As a check, the sums were repeated with lines of half as many, and with a Fourier series that is smoother from one line to the next, each time with other random shifts. That changes the given tables of Seebeck coefficients and conductivities by 4% or less, with a coefficient's size taken as at least 86 μV/K and at most 500.", "The highest power factor is sought among the dopings of 10¹⁷ to 10²¹ per cm³ that give the coefficient the carriers' own sign, and leave the Fermi level within 0.5 eV of the gap. At 600 and 900 K it is still rising at one of those limits.", "The remaining notes are on the crystal's structure and ground state.", "An estimate puts this formula's other structure higher. It rests on a stored DFT result in VASP's r²SCAN, shifted by a fit to the scale of our DFT code's r²SCAN. Only the shift depends on a structure that a learned potential relaxed."]}, "run_times": {"this_property": ["Our DFT code, r²SCAN single point with band energies, 4 runs (7 atoms, 108 k-points): from 5 s (bands at 12 k-points) to 9 s (bands at 119 k-points) on 4 vCPUs (AMD EPYC), summing to 26 s.", "Gaussian-process model of a hybrid's correction to the bands, 3 runs: 1 s each on 4 vCPUs (AMD EPYC), summing to 3 s.", "Our DFT code, HSE06 single point with band energies, 2 runs (7 atoms, 75 k-points, light settings): 84 s (bands at 20 k-points) and 2.1 min (bands at 28 k-points) on 16 vCPUs (AMD EPYC).", "Our DFT code, r²SCAN single point with band energies, 2 runs (7 atoms, 108 k-points): 9 s (bands at 169 k-points) and 10 s (bands at 168 k-points) on 16 vCPUs (Intel Xeon).", "BoltzTraP2, band interpolation and Boltzmann transport, 3 runs (7 atoms, 5 bands): from 16 s (248 irreducible k-points) to 20 s (488 irreducible k-points) on 4 vCPUs (AMD EPYC), summing to 55 s.", "BoltzTraP2, band interpolation and search for valleys (7 atoms, 5 bands, 157 irreducible k-points): 3 s on 4 vCPUs (AMD EPYC).", "Together these used 67 vCPU-minutes."]}}